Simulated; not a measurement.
{"series": "Core levels after adsorption of N2H4 on hydroxylated amorphous oxides", "what_changes": "the oxide", "about": "These values are gathered from the members' own records, and the series may have further members that aren't given here. A pair of members is compared in the methods that have both. The methods disagree on it if two put it in opposite orders, each by more than any stated margin, and it's otherwise too close to tell if one is within that margin. Signs are counted likewise. A percentage is null where the mean size is within the margin. Agreement between methods doesn't show that they're right.", "quantities": [{"quantity": "N 1s binding energy from the clean face's vacuum level, in eV", "methods_and_checks": ["Plane-wave PAW DFT in VASP 6.6.1, as the difference of total energies with and without a core hole, corrected on a surface for the hole's periodic images. Each functional takes the same structure, which r²SCAN+rVV10 in our DFT code relaxed, mostly from a learned potential's proposal. Each element's binding energies are tied to one measured line, so the functionals' agreement on their size shows little, and it's their changes between members that test them. The runs have a frozen core, and on our test molecules r²SCAN's 2p shifts of Al, Si, P and S were on average 6 to 7% larger than all-electron PySCF's, by up to 0.6 eV, and some metals' were off by as large a share or more. A small shift whose initial- and final-state parts nearly cancel can be off by a larger one. A member with unlike atoms of an element gives the sort that its note names. Unless the quantity names an element, that atom can be of another element from one member to the next, as the one that binds comes first. Outside metals each face has its own zero, its vacuum level, so a change of binding energy between faces includes that of their potentials, and spectra wouldn't show it as it stands. Members can differ in their site and coverage, and their own records have the known errors."], "members": [{"member": "amorphous Al₂O₃ with 7.2 OH per nm²", "note": "1s of N in N2H4, bonded to 2 H and N, and to Al of the surface", "r²SCAN": 407.07, "HSE06": 407.13, "PBEsol": 407.02}, {"member": "amorphous SiO₂ with 4.1 OH per nm²", "note": "1s of N in N2H4 (which has no bond to the surface), bonded to 2 H and N; its sort is unchecked against measurements", "r²SCAN": 407.03, "HSE06": 407.06, "PBEsol": 407.03}, {"member": "amorphous InGaZnO₄ with 6.9 OH per nm²", "note": "1s of N in N2H4, bonded to 2 H and N, and to Ga of the surface; its sort is unchecked against measurements", "r²SCAN": 405.13, "HSE06": 405.22, "PBEsol": 405.05}, {"member": "amorphous HfO₂ with 6.7 OH per nm²", "note": "1s of N in N2H4, bonded to 2 H and N, and to Hf of the surface; its sort is unchecked against measurements", "r²SCAN": 405.92, "HSE06": 406.01, "PBEsol": 405.87}], "agreement": {"margin": 0.1, "all methods": {"on_each_member's_sign": {"agree": 4, "disagree": 0}, "on_each_pair's_order": {"agree": 5, "disagree": 0, "too_close_to_tell": 1}}, "HSE06 against r²SCAN": {"on_each_member's_sign": {"agree": 4, "disagree": 0}, "on_each_pair's_order": {"agree": 5, "disagree": 0, "too_close_to_tell": 1}, "mean_difference": 0.0675, "mean_absolute_difference_as_percent_of_the_mean_size": 0.0, "mean_absolute_difference_in_changes_between_members_as_percent_of_their_mean_size": 3.0}, "PBEsol against r²SCAN": {"on_each_member's_sign": {"agree": 4, "disagree": 0}, "on_each_pair's_order": {"agree": 5, "disagree": 0, "too_close_to_tell": 1}, "mean_difference": -0.045, "mean_absolute_difference_as_percent_of_the_mean_size": 0.0, "mean_absolute_difference_in_changes_between_members_as_percent_of_their_mean_size": 3.5}}}, {"quantity": "shift from free N2H4's N bonded to 2 H and N, in eV", "methods_and_checks": ["Plane-wave PAW DFT in VASP 6.6.1, as the difference of total energies with and without a core hole, corrected on a surface for the hole's periodic images. Each functional takes the same structure, which r²SCAN+rVV10 in our DFT code relaxed, mostly from a learned potential's proposal. Each element's binding energies are tied to one measured line, so the functionals' agreement on their size shows little, and it's their changes between members that test them. The runs have a frozen core, and on our test molecules r²SCAN's 2p shifts of Al, Si, P and S were on average 6 to 7% larger than all-electron PySCF's, by up to 0.6 eV, and some metals' were off by as large a share or more. A small shift whose initial- and final-state parts nearly cancel can be off by a larger one. A member with unlike atoms of an element gives the sort that its note names. Unless the quantity names an element, that atom can be of another element from one member to the next, as the one that binds comes first. Outside metals each face has its own zero, its vacuum level, so a change of binding energy between faces includes that of their potentials, and spectra wouldn't show it as it stands. Members can differ in their site and coverage, and their own records have the known errors."], "members": [{"member": "amorphous Al₂O₃ with 7.2 OH per nm²", "note": "1s of N in N2H4, bonded to 2 H and N, and to Al of the surface; counted from free N2H4's N bonded to 2 H and N", "r²SCAN": 1.11, "HSE06": 1.13, "PBEsol": 1.02}, {"member": "amorphous SiO₂ with 4.1 OH per nm²", "note": "1s of N in N2H4 (which has no bond to the surface), bonded to 2 H and N; counted from free N2H4's N bonded to 2 H and N; its sort is unchecked against measurements", "r²SCAN": 1.07, "HSE06": 1.07, "PBEsol": 1.03}, {"member": "amorphous InGaZnO₄ with 6.9 OH per nm²", "note": "1s of N in N2H4, bonded to 2 H and N, and to Ga of the surface; counted from free N2H4's N bonded to 2 H and N; its sort is unchecked against measurements", "r²SCAN": -0.83, "HSE06": -0.77, "PBEsol": -0.96}, {"member": "amorphous HfO₂ with 6.7 OH per nm²", "note": "1s of N in N2H4, bonded to 2 H and N, and to Hf of the surface; counted from free N2H4's N bonded to 2 H and N; its sort is unchecked against measurements", "r²SCAN": -0.03, "HSE06": 0.02, "PBEsol": -0.14}], "agreement": {"margin": 0.1, "all methods": {"on_each_member's_sign": {"agree": 3, "disagree": 0, "too_close_to_tell": 1}, "on_each_pair's_order": {"agree": 5, "disagree": 0, "too_close_to_tell": 1}}, "HSE06 against r²SCAN": {"on_each_member's_sign": {"agree": 3, "disagree": 0, "too_close_to_tell": 1}, "on_each_pair's_order": {"agree": 5, "disagree": 0, "too_close_to_tell": 1}, "mean_difference": 0.0325, "mean_absolute_difference_as_percent_of_the_mean_size": 4.3, "mean_absolute_difference_in_changes_between_members_as_percent_of_their_mean_size": 3.0}, "PBEsol against r²SCAN": {"on_each_member's_sign": {"agree": 3, "disagree": 0, "too_close_to_tell": 1}, "on_each_pair's_order": {"agree": 5, "disagree": 0, "too_close_to_tell": 1}, "mean_difference": -0.0925, "mean_absolute_difference_as_percent_of_the_mean_size": 12.2, "mean_absolute_difference_in_changes_between_members_as_percent_of_their_mean_size": 4.2}}}, {"quantity": "shift from the substrate's own line, of a surface atom that the species has changed, in eV", "methods_and_checks": ["Plane-wave PAW DFT in VASP 6.6.1, as the difference of total energies with and without a core hole, corrected on a surface for the hole's periodic images. Each functional takes the same structure, which r²SCAN+rVV10 in our DFT code relaxed, mostly from a learned potential's proposal. Each element's binding energies are tied to one measured line, so the functionals' agreement on their size shows little, and it's their changes between members that test them. The runs have a frozen core, and on our test molecules r²SCAN's 2p shifts of Al, Si, P and S were on average 6 to 7% larger than all-electron PySCF's, by up to 0.6 eV, and some metals' were off by as large a share or more. A small shift whose initial- and final-state parts nearly cancel can be off by a larger one. A member with unlike atoms of an element gives the sort that its note names. Unless the quantity names an element, that atom can be of another element from one member to the next, as the one that binds comes first. Outside metals each face has its own zero, its vacuum level, so a change of binding energy between faces includes that of their potentials, and spectra wouldn't show it as it stands. Members can differ in their site and coverage, and their own records have the known errors."], "members": [{"member": "amorphous Al₂O₃ with 7.2 OH per nm²", "note": "2p3/2 of surface Al bonded to 5 O, and to N of the species", "r²SCAN": 0.65, "HSE06": 0.66, "PBEsol": 0.62}, {"member": "amorphous InGaZnO₄ with 6.9 OH per nm²", "note": "2p3/2 of surface Ga bonded to 4 O, and to N of the species; its sort is unchecked against measurements", "r²SCAN": 0.27, "HSE06": 0.31, "PBEsol": 0.28}, {"member": "amorphous HfO₂ with 6.7 OH per nm²", "note": "4f7/2 of surface Hf bonded to 6 O, and to N of the species; its sort is unchecked against measurements", "r²SCAN": 0.27, "HSE06": 0.29, "PBEsol": 0.25}], "agreement": {"margin": 0.1, "all methods": {"on_each_member's_sign": {"agree": 3, "disagree": 0}, "on_each_pair's_order": {"agree": 2, "disagree": 0, "too_close_to_tell": 1}}, "HSE06 against r²SCAN": {"on_each_member's_sign": {"agree": 3, "disagree": 0}, "on_each_pair's_order": {"agree": 2, "disagree": 0, "too_close_to_tell": 1}, "mean_difference": 0.0233, "mean_absolute_difference_as_percent_of_the_mean_size": 5.9, "mean_absolute_difference_in_changes_between_members_as_percent_of_their_mean_size": 7.9}, "PBEsol against r²SCAN": {"on_each_member's_sign": {"agree": 3, "disagree": 0}, "on_each_pair's_order": {"agree": 2, "disagree": 0, "too_close_to_tell": 1}, "mean_difference": -0.0133, "mean_absolute_difference_as_percent_of_the_mean_size": 5.0, "mean_absolute_difference_in_changes_between_members_as_percent_of_their_mean_size": 10.5}}}]}